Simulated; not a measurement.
{"formula": "LiBaF3", "space_group": "Pm-3m", "property": "relaxed structure and ground state", "method": {"name": "LDA", "program": "dft", "in_general": "The crystal is relaxed with density functional theory in a plane-wave PAW code, using LDA, the local density approximation, with spin. DFT starts from a learned potential's guess (PET-MAD or PET-OMat) where that lies near the starting structure, and from the starting structure too where the guess goes far. A few collinear magnetic orders are tried wherever a moment survives, and the relaxation keeps the starting symmetry unless such an order lowers it. All this is at 0 K, for perfectly ordered crystals, without zero-point energy, spin–orbit coupling, a Hubbard U or long-range dispersion forces.", "caveats": ["Its PAW files were made for PBE, and in tests two programs' LDA formation energies typically differed by 0.01 eV per atom, and by 0.02 in oxides."]}, "values": {"volume_Å3_per_atom": 11.75, "density_g_per_cm3": 5.69, "formation_energy_eV_per_atom": -3.773, "band_gap_eV": 6.67, "least_direct_gap_eV": 6.67, "magnetic_order": "none"}, "structure": {"cell": {"a": 3.888}, "sites": [["Li", "1a", 0, 0, 0], ["Ba", "1b", 0.5, 0.5, 0.5], ["F", "3d", 0.5, 0, 0]], "relaxed_in": "LDA", "starting_structure": "a calculated one from the Materials Project", "before_relaxation": {"space_group": "Pm-3m", "cell": {"a": 3.989}, "sites": [["Li", "1a", 0, 0, 0], ["Ba", "1b", 0.5, 0.5, 0.5], ["F", "3d", 0.5, 0, 0]]}}, "notes_on_the_results": {"notes": ["Relaxed LiBaF₃: space group Pm-3m, 5 atoms in the primitive cell, 11.75 Å³ per atom, 5.69 g/cm³", "Neighbours: Li has 6 F at 1.94 Å [LiF₆ octahedron]. Ba has 12 F at 2.75 Å [BaF₁₂ cuboctahedron]. F has 2 Li at 1.94 Å (180° apart) and 4 Ba at 2.75 Å. The shortest Li–Ba distance is 3.37 Å, Li–Li 3.89 Å and Ba–Ba 3.89 Å.", "Formation energy: −3.773 eV per atom, from bcc Li (space group Im-3m), bcc Ba (space group Im-3m) and F₂ molecules.", "Magnetism: no moments survive from a start with parallel spins.", "Band gap (LDA): 6.67 eV, direct, at Γ."]}, "run_times": {"this_calculation": ["LDA single point, 2 runs (5 atoms): 2 s (128 k-points, spin-polarised) and 3 s (686 k-points) on 4 vCPUs (AMD EPYC).", "LDA relaxation (5 atoms, 128 k-points, 6 steps): 3 s on 4 vCPUs (AMD EPYC).", "LDA single point with band energies, 2 runs (5 atoms, 256 k-points): 2 s (bands at 2 k-points) and 3 s (bands at 44 k-points) on 4 vCPUs (AMD EPYC).", "Together these used 52 vCPU-seconds."]}}